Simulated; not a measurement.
{"formula": "Pd2CuAu", "space_group": "R-3m", "property": "band gap", "method": {"name": "HSE06, without phonons or spin–orbit coupling", "program": "dft", "known_error": "In our tests HSE06 closed several narrow gaps, of up to 0.3 eV, and an optical one of 0.75 eV. A zero can also be false where the real crystal has a lower symmetry."}, "caution": "The crystal's structure or ground state is in some doubt; see the notes after the results.", "structure": {"cell": {"a": 2.789, "c": 26.429}, "sites": [["Pd", "6c", 0, 0, 0.2563], ["Cu", "3a", 0, 0, 0], ["Au", "3b", 0, 0, 0.5]], "relaxed_in": "r²SCAN", "starting_structure": "a calculated one from the Alexandria database"}, "values": {"band_gap_eV": 0.0, "band_gap_with_spin_orbit_eV": null}, "ground_state": {"method": "r²SCAN", "program": "dft", "energy_above_hull_meV_per_atom": 45, "band_gap_eV": 0.0, "band_gap_with_spin_orbit_eV": 0.0, "magnetic_order": "none"}, "notes_on_the_results": {"notes": ["HSE06 with spin–orbit coupling wasn't run, since so plain a metal would have no gap with it either.", "The remaining notes are on the crystal's structure and ground state.", "Another structure of this formula, one from Alexandria in space group P4/mmm, lies 33 meV per atom below the crystal."]}, "run_times": {"this_property": ["HSE06 single point with band energies (4 atoms, 256 k-points, bands at 8 k-points): 12 s on 16 vCPUs (Intel Xeon)."]}}